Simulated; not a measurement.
{"property": "hyperfine couplings of a paramagnetic defect, as ESR and ENDOR would see them", "host": "cubic BN", "formula": "BN", "defect": "a vacancy of B next to an interstitial H", "symbol": "v_B–H_i", "charge": 0, "spin_S": "1", "method": "Every coupling is calculated by DFT, and not measured, in the plane-wave PAW program VASP 6.6.1 (a patched build), with the tensors as in Szász, Hornos, Marsman and Gali (Phys. Rev. B 88, 075202). Each is under its method's name: the screened hybrid HSE06; DD-PBE0, an unscreened hybrid with a share of 1/ε∞ = 0.224 of exact exchange (with ε∞ from r²SCAN in our DFT code); the meta-GGA r²SCAN; or the GGA PBEsol. With less exact exchange a trapped carrier tends to spread further. The cell has 216 sites, on r²SCAN's lattice from our DFT code, with the Γ point alone, a cutoff of 400 eV and the PAW files B, H and N. The starting structure and the spin came from an earlier search over sites, shapes and spins, in r²SCAN and HSE06 in our DFT code. HSE06 relaxed it at that spin, aiming at forces under 0.05 eV/Å. Each method was then made self-consistent at that one structure and spin, from HSE06's orbitals. The contact term includes VASP's perturbative term for the core's polarisation at B and N, which VASP finds with a GGA's potential in every method. The calculation is scalar-relativistic, with no spin–orbit coupling, and so has no g shift and no orbital term. It has no vibrations either. Nuclear spins, moments and abundances are from EasySpin's table, after Stone (IAEA INDC(NDS)-0658 and 0650).", "lab_check": "For nuclei other than transition-metal guests' own, the method passed its check against 73 measured couplings of 45 centres: HSE06's median error in a coupling's size was 7%, with 65 within 30%. DD-PBE0's was 7%, r²SCAN's 10% and PBEsol's 19%. HSE06's median error in 16 measured quadrupole couplings' sizes was 8%, and 58 of 71 centres had the point group of their source's model. Signs weren't checked, and many of the measured values were read from abstracts or from others' tables. Another 8 measured centres have no finished calculation.", "known_error": "In tests in HSE06 on a few centres, the largest coupling of the atom with the most spin changed by up to 7% in a cell twice as large (5 centres, in SiC, AlN, Si₃N₄ and HfO₂), by up to 3% with a higher cutoff and finer grids (9 centres), and by under 1% when relaxed further (10). In the first two of those tests, weaker couplings changed by up to 11% and 6%. All of those were at the Γ point. For five more centres in smaller cells of InGaZnO₄, In₂O₃ and ZnO, three of them at a mean-value point, the higher cutoff and finer grids changed none by over 4%. In narrower gaps the spin reaches further, and the errors are larger: for Se⁺ in Si, in PBEsol, 512 sites on a mesh changed the nearest Si's coupling by about 20%, and a weaker one by over a factor of two. Each PAW file was tested on a few small radicals or free ions, against all-electron X2C in PySCF in the same functional, with the coupling's operator by our own code. Each isotope below has VASP's error in a for the worst test with s-like spin, and for the worst with pure p or d spin, whose a comes from polarisation alone, where there was such a test. Those errors are percentages of the all-electron HSE06 value, and a positive one lies on the side away from zero. With p or d spin, much of r²SCAN's and PBEsol's difference from HSE06 in a is this error in the core's treatment, so b and the atoms' spins compare the functionals more fairly. The field gradients weren't tested in that way. Quadrupole couplings of B, Zn, Ga, Ge and In may be somewhat off. Searching 61 defects again, with three times the random moves, found a lower state at 7 of their 183 stable charges (4%).", "definitions": "Couplings are for H = S·A·I, with the state's whole spin S, and include the sign of the isotope's magnetic moment. The isotropic part a is the contact term. The axial part b is half of the dipolar principal value of largest size, so an axial tensor has a + 2b along its axis and a − b across it. At g = 2, 28.0 MHz splits a line by 1 mT. Vzz is the electric field gradient's principal value of largest size, and η is |Vxx − Vyy|/|Vzz|. In the methods other than HSE06, b and Vzz are from the principal values whose axes lie nearest to HSE06's. An atom's spin is the net spin, in electrons, of all the space that is nearer to it than to any other atom, so a vacancy's is shared among its neighbours. The parts by angular momentum are those within its PAW sphere, which misses much of a diffuse orbital and can take in some of a neighbour's. Places are in Å from the defect's middle. They and the axes are in the Cartesian frame of the primitive cell below. A small v is a vacancy.", "notes": ["Another state, with Sz = 0, was relaxed too, and in HSE06 lies 0.23 eV above this one. That one has opposed spins, and so is a mixture of spin states, whose own energies usually lie further apart."], "structure_in_HSE06": {"in_words": "One H lies between the sites, with 1 N at 1.02 Å. A 4-fold site of B is empty, 0.65 Å from the H.", "atoms_as_element_x_y_z_spin": ["H -0.19 -0.19 0.19 0.03", "N -0.78 -0.78 0.78 0.00", "N 1.17 1.17 0.78 0.52", "N -0.78 1.17 -1.17 0.52", "N 1.18 -0.78 -1.18 0.52", "B -1.64 0.18 1.64 0.00", "B 0.18 -1.64 1.64 0.00", "B -1.64 -1.64 -0.18 0.00"]}, "spin_on_all_atoms_by_element": {"HSE06": {"B": -0.03, "H": 0.03, "N": 2.0}, "DD-PBE0": {"B": -0.03, "H": 0.03, "N": 2.0}, "r²SCAN": {"B": -0.05, "H": 0.03, "N": 2.02}, "PBEsol": {"B": 0.04, "H": 0.04, "N": 1.92}}, "isotopes": {"¹H": {"I": "1/2", "γ/2π_MHz/T": 42.577, "natural_abundance_percent": 99.9885, "tests_on_radicals": {"with s-like spin": {"all_electron_a_in_HSE06_MHz": 1440, "VASP's_error_percent": {"HSE06": 0, "r²SCAN": 1, "PBEsol": 0}}}}, "¹⁴N": {"I": "1", "γ/2π_MHz/T": 3.078, "Q_barn": 0.02044, "natural_abundance_percent": 99.632, "tests_on_radicals": {"with s-like spin": {"all_electron_a_in_HSE06_MHz": 127, "VASP's_error_percent": {"HSE06": 2, "r²SCAN": 13, "PBEsol": 5}}, "with pure p spin": {"all_electron_a_in_HSE06_MHz": 26.2, "VASP's_error_percent": {"HSE06": 6, "r²SCAN": 67, "PBEsol": 22}}, "VASP's_error_in_b_in_HSE06_percent": 3}}, "¹¹B": {"I": "3/2", "γ/2π_MHz/T": 13.663, "Q_barn": 0.04059, "natural_abundance_percent": 80.1, "tests_on_radicals": {"with s-like spin": {"all_electron_a_in_HSE06_MHz": 375, "VASP's_error_percent": {"HSE06": 1, "r²SCAN": 2, "PBEsol": 4}}, "with pure p spin": {"all_electron_a_in_HSE06_MHz": -22.0, "VASP's_error_percent": {"HSE06": 99, "r²SCAN": -81, "PBEsol": 5}}, "VASP's_error_in_b_in_HSE06_percent": 2}}}, "about_the_shells": "No symmetry was imposed on the runs. The approximate point group has those of the crystal's operations that keep the nearby atoms within 0.07 Å (0.2 Å in a flexible network, if its bonds match), and the main spins and their couplings within 15%, in HSE06 or on a mesh if one was run. Spins and tensors are averaged over it, since the supercell and its k-point often have less symmetry than the defect. Where they split like nuclei by more than that, the group found is too low. A shell is the nuclei of one element that lie about as far from the defect's middle and whose principal values match within about 5% of the largest, by symmetry or by chance. Its values are their mean, and its place, neighbours and axis are those of one of them. Only the defect's own atoms, those with the most spin and the most strongly coupled are given, and none that lies nearly as close to the defect's image in the next cell. The values are for one frozen structure, whose spin can be gathered on fewer atoms than ESR finds. A real centre that hops or tunnels between like distortions shows their average, and one on another of the host's sites may differ.", "approximate_point_group": "C3v", "shells": [{"nucleus": "¹H", "count": 1, "role": "the defect's own", "place_Å": "-0.19 -0.19 0.19", "from_the_nearest_atom_with_the_most_spin_Å": 2.02, "neighbours": "1 N at 1.02 Å", "spin_on_each_atom": {"HSE06": 0.028, "DD-PBE0": 0.029, "r²SCAN": 0.028, "PBEsol": 0.035}, "spin_in_its_sphere_in_HSE06": {"p": -0.001}, "isotropic_a_MHz": {"HSE06": 1.56, "DD-PBE0": 1.39, "r²SCAN": 0.76, "PBEsol": 0.14}, "axial_b_MHz": {"HSE06": 0.02, "DD-PBE0": 0.08, "r²SCAN": 0.31, "PBEsol": 0.64}, "principal_values_in_HSE06_MHz": [1.6, 1.54, 1.54]}, {"nucleus": "¹⁴N", "count": 3, "role": "the one with the most spin in HSE06", "place_Å": "1.18 -0.78 -1.17", "neighbours": "3 B at 1.51 to 1.53 Å", "spin_on_each_atom": {"HSE06": 0.517, "DD-PBE0": 0.512, "r²SCAN": 0.491, "PBEsol": 0.438}, "spin_in_its_sphere_in_HSE06": {"s": 0.022, "p": 0.379}, "isotropic_a_MHz": {"HSE06": 21.8, "DD-PBE0": 20.9, "r²SCAN": 25.7, "PBEsol": 14.7}, "core's_part_of_a_in_HSE06_MHz": -14.1, "axial_b_MHz": {"HSE06": 14.1, "DD-PBE0": 14.0, "r²SCAN": 13.5, "PBEsol": 11.6}, "principal_values_in_HSE06_MHz": [49.9, 7.92, 7.43], "axis_of_b_in_HSE06": "-0.55 0.62 0.55", "quadrupole_coupling_eQVzz/h_MHz": {"HSE06": 1.77, "DD-PBE0": 1.73, "r²SCAN": 1.46, "PBEsol": 1.07}, "η_in_HSE06": 0.11}, {"nucleus": "¹¹B", "count": 3, "place_Å": "2.00 2.00 -0.19", "from_the_nearest_atom_with_the_most_spin_Å": 1.51, "neighbours": "4 N at 1.51 to 1.58 Å", "spin_on_each_atom": {"HSE06": -0.008, "DD-PBE0": -0.008, "r²SCAN": -0.009, "PBEsol": -0.002}, "spin_in_its_sphere_in_HSE06": {"s": -0.004, "p": -0.012}, "isotropic_a_MHz": {"HSE06": -8.39, "DD-PBE0": -8.18, "r²SCAN": -9.53, "PBEsol": -5.85}, "core's_part_of_a_in_HSE06_MHz": 0.91, "axial_b_MHz": {"HSE06": 1.08, "DD-PBE0": 1.07, "r²SCAN": 1.0, "PBEsol": 0.92}, "principal_values_in_HSE06_MHz": [-9.84, -9.1, -6.24], "axis_of_b_in_HSE06": "0.62 0.62 -0.48", "quadrupole_coupling_eQVzz/h_MHz": {"HSE06": -0.39, "DD-PBE0": -0.39, "r²SCAN": -0.44, "PBEsol": -0.46}, "η_in_HSE06": 0.56}, {"nucleus": "¹¹B", "count": 6, "place_Å": "1.99 -1.61 -0.18", "from_the_nearest_atom_with_the_most_spin_Å": 1.53, "neighbours": "4 N at 1.53 to 1.58 Å", "spin_on_each_atom": {"HSE06": -0.002, "DD-PBE0": -0.002, "r²SCAN": -0.004, "PBEsol": 0.003}, "spin_in_its_sphere_in_HSE06": {"s": -0.003, "p": -0.007}, "isotropic_a_MHz": {"HSE06": -7.18, "DD-PBE0": -6.98, "r²SCAN": -8.45, "PBEsol": -4.96}, "core's_part_of_a_in_HSE06_MHz": 0.58, "axial_b_MHz": {"HSE06": 1.4, "DD-PBE0": 1.39, "r²SCAN": 1.32, "PBEsol": 1.23}, "principal_values_in_HSE06_MHz": [-8.96, -8.2, -4.38], "axis_of_b_in_HSE06": "-0.55 0.60 -0.58", "quadrupole_coupling_eQVzz/h_MHz": {"HSE06": -0.31, "DD-PBE0": -0.32, "r²SCAN": -0.37, "PBEsol": -0.39}, "η_in_HSE06": 0.81}, {"nucleus": "¹⁴N", "count": 6, "place_Å": "2.90 -2.53 -1.09", "from_the_nearest_atom_with_the_most_spin_Å": 2.46, "neighbours": "4 B at 1.56 to 1.58 Å", "spin_on_each_atom": {"HSE06": 0.038, "DD-PBE0": 0.038, "r²SCAN": 0.041, "PBEsol": 0.042}, "spin_in_its_sphere_in_HSE06": {"s": 0.003, "p": 0.029}, "isotropic_a_MHz": {"HSE06": 3.01, "DD-PBE0": 2.97, "r²SCAN": 3.45, "PBEsol": 2.5}, "core's_part_of_a_in_HSE06_MHz": -1.12, "axial_b_MHz": {"HSE06": 1.23, "DD-PBE0": 1.24, "r²SCAN": 1.34, "PBEsol": 1.31}, "principal_values_in_HSE06_MHz": [5.48, 1.79, 1.77], "axis_of_b_in_HSE06": "-0.66 0.68 0.31", "quadrupole_coupling_eQVzz/h_MHz": {"HSE06": 0.21, "DD-PBE0": 0.22, "r²SCAN": 0.23, "PBEsol": 0.23}, "η_in_HSE06": 0.08}, {"nucleus": "¹⁴N", "count": 3, "place_Å": "-0.71 2.91 -2.91", "from_the_nearest_atom_with_the_most_spin_Å": 2.45, "neighbours": "4 B at 1.56 to 1.58 Å", "spin_on_each_atom": {"HSE06": 0.033, "DD-PBE0": 0.033, "r²SCAN": 0.036, "PBEsol": 0.037}, "spin_in_its_sphere_in_HSE06": {"s": 0.002, "p": 0.026}, "isotropic_a_MHz": {"HSE06": 2.67, "DD-PBE0": 2.65, "r²SCAN": 3.05, "PBEsol": 2.28}, "core's_part_of_a_in_HSE06_MHz": -0.98, "axial_b_MHz": {"HSE06": 1.09, "DD-PBE0": 1.1, "r²SCAN": 1.19, "PBEsol": 1.17}, "principal_values_in_HSE06_MHz": [4.85, 1.6, 1.57], "axis_of_b_in_HSE06": "0.36 -0.66 0.66", "quadrupole_coupling_eQVzz/h_MHz": {"HSE06": 0.14, "DD-PBE0": 0.15, "r²SCAN": 0.16, "PBEsol": 0.18}, "η_in_HSE06": 0.26}, {"nucleus": "¹⁴N", "count": 1, "place_Å": "-0.78 -0.78 0.78", "from_the_nearest_atom_with_the_most_spin_Å": 2.76, "neighbours": "1 H at 1.02 Å and 3 B at 1.55 Å", "spin_on_each_atom": {"HSE06": 0.0, "DD-PBE0": 0.0, "r²SCAN": 0.004, "PBEsol": 0.008}, "spin_in_its_sphere_in_HSE06": {"s": -0.002, "p": 0.001}, "isotropic_a_MHz": {"HSE06": -3.31, "DD-PBE0": -3.18, "r²SCAN": -2.45, "PBEsol": -1.53}, "core's_part_of_a_in_HSE06_MHz": -0.06, "axial_b_MHz": {"HSE06": -0.28, "DD-PBE0": -0.27, "r²SCAN": -0.25, "PBEsol": -0.22}, "principal_values_in_HSE06_MHz": [-3.87, -3.03, -3.03], "axis_of_b_in_HSE06": "0.58 0.58 -0.58", "quadrupole_coupling_eQVzz/h_MHz": {"HSE06": 0.21, "DD-PBE0": 0.2, "r²SCAN": 0.26, "PBEsol": 0.03}, "η_in_HSE06": 0.0}, {"nucleus": "¹¹B", "count": 3, "place_Å": "-3.42 1.99 -1.99", "from_the_nearest_atom_with_the_most_spin_Å": 2.89, "neighbours": "4 N at 1.56 Å", "spin_on_each_atom": {"HSE06": -0.002, "DD-PBE0": -0.002, "r²SCAN": -0.002, "PBEsol": -0.001}, "spin_in_its_sphere_in_HSE06": {"p": -0.002}, "isotropic_a_MHz": {"HSE06": -1.15, "DD-PBE0": -1.14, "r²SCAN": -1.56, "PBEsol": -1.08}, "core's_part_of_a_in_HSE06_MHz": 0.12, "axial_b_MHz": {"HSE06": 0.37, "DD-PBE0": 0.37, "r²SCAN": 0.36, "PBEsol": 0.33}, "principal_values_in_HSE06_MHz": [-1.63, -1.42, -0.4], "axis_of_b_in_HSE06": "0.95 -0.23 0.23", "quadrupole_coupling_eQVzz/h_MHz": {"HSE06": -0.01, "DD-PBE0": -0.01, "r²SCAN": -0.01, "PBEsol": -0.02}}], "zero_field_splitting": {"about": "It's for H = D(Sz² − S(S+1)/3) + E(Sx² − Sy²), and has only the electrons' magnetic dipole interaction, in one spin-polarised determinant. That leaves out spin–orbit coupling, which matters beside heavier atoms, or where two spins share one atom or a diatomic. It isn't corrected for spin contamination, which can change it by tens of per cent. A D or an E under about 150 MHz can be wholly the supercell's, and where E is near D/3, D's sign means little. Unless symmetry makes it zero, a small E beside a large D is rough, and is given only as a bound. It missed its check against 8 measured centres in diamond, SiC and h-BN: HSE06's median error in D's size was 42%, with 6 too large, and PBEsol's was 23%.", "D_MHz": {"HSE06": 3733, "DD-PBE0": 3673, "r²SCAN": 3724, "PBEsol": 3047}, "size_of_E_MHz": {"HSE06": 0, "DD-PBE0": 0, "r²SCAN": 0, "PBEsol": 0}, "axis_in_HSE06": "0.58 0.58 -0.58"}, "agreement_between_methods": {"about": "Each is against HSE06. The overlap is 1 − Σ|s − s′|/Σ(|s| + |s′|) over all atoms, and is 1 where their spins are the same. The counts and the mean are over the shells above that have a principal value of 5 MHz or more in HSE06, and the mean is of the changes' sizes, in the principal value whose axis lies nearest to that of HSE06's largest. DD-PBE0 has nearly HSE06's share of exact exchange in this host, so their agreement is little test.", "DD-PBE0": {"overlap_of_the_atoms'_spins": 0.99, "shells_with_the_same_sign_of_a": "4 of 4", "same_strongest_shell": true, "mean_change_in_the_largest_principal_value_percent": 2}, "r²SCAN": {"overlap_of_the_atoms'_spins": 0.96, "shells_with_the_same_sign_of_a": "4 of 4", "same_strongest_shell": true, "mean_change_in_the_largest_principal_value_percent": 10}, "PBEsol": {"overlap_of_the_atoms'_spins": 0.89, "shells_with_the_same_sign_of_a": "4 of 4", "same_strongest_shell": true, "mean_change_in_the_largest_principal_value_percent": 21}}, "host_crystal": {"space_group": "F-43m", "primitive_cell_Å": ["1.8049 -1.8049 0.0000", "-1.8049 0.0000 -1.8049", "1.8049 1.8049 0.0000"], "supercell_matrix": [[-3, 0, 3], [-3, 0, -3], [-3, -6, -3]], "nearest_image_Å": 10.8}, "run_times": ["a rough start in PBEsol or PBEsol+U, an HSE06 relaxation, and the couplings in HSE06 and then in the three other methods, in VASP (216 atoms): 3,550 s on 16 vCPUs (AMD EPYC).", "a rough start in PBEsol or PBEsol+U and an HSE06 relaxation of the other state, in VASP (216 atoms): 2,481 s on 16 vCPUs (AMD EPYC)."]}